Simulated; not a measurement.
{"formula": "RbNa2Te2", "space_group": "P2_1/m", "property": "relaxed structure and formation energy", "method": {"name": "r²SCAN+rVV10", "program": "dft"}, "notes": ["A learned potential took the relaxation's first steps, and DFT finished it. No distortion of lower symmetry was looked for, except any that an order of spins or orbitals brings, so the crystal may be unstable against one.", "The values with spin–orbit coupling rest on a further run, with no atom moved. All the others leave it out.", "The hull is built from a list of measured and predicted phases of these elements, in the same method. Most of those were relaxed by a learned potential and then loosely by DFT, which in a few left the potential's cell as it was.", "The states at the Fermi level are averaged over about 0.1 eV.", "A label such as Na1 counts that element's sites, in the structure's order.", "The formation energy is relative to bcc Rb, bcc Na and trigonal Te.", "Our list of phases has no other structure of this formula, so none was compared."], "values": {"formation_energy_eV_per_atom": -1.014, "energy_above_hull_meV_per_atom": 62, "cohesive_energy_eV_per_atom": 2.64, "band_gap_eV": 0.0, "states_at_fermi_level_per_eV_per_atom": 0.05, "unenhanced_sommerfeld_coefficient_mJ_per_K2_per_mol_of_atoms": 0.13, "density_g_per_cm3": 3.58, "volume_Å3_per_atom": 35.9, "magnetic_order": "none", "formation_energy_with_spin_orbit_eV_per_atom": -1.009, "band_gap_with_spin_orbit_eV": 0.0, "states_at_fermi_level_with_spin_orbit_per_eV_per_atom": 0.05, "dimensions_of_bonding": 3, "is_polar": false, "nearest_neighbours_Å": {"Na–Te": 3.0, "Rb–Te": 3.57}, "neighbours": {"Rb": "5 Te (1 at 3.57, 2 at 3.99 and 2 at 4.04 Å) and 4 Na (1 at 3.78, 1 at 3.82 and 2 at 3.96 Å) [3 more Te at 4.37 to 4.38 Å]", "Na1": "5 Te (3 at 3.00 to 3.09 and 2 at 3.50 Å)", "Na2": "4 Te (1 at 3.07, 1 at 3.08 and 2 at 3.20 Å) [NaTe₄ tetrahedron, angles 105 to 122°]", "Te1": "5 Na at 3.01 to 3.20 Å and 4 Rb (2 at 3.99 and 2 at 4.04 Å)", "Te2": "4 Na (1 at 3.00, 1 at 3.09 and 2 at 3.50 Å), 2 Te at 3.01 Å and 1 Rb at 3.57 Å"}, "shortest_distances_of_other_pairs_Å": {"Na–Na": 3.83}, "lowest_mixture_of_other_formulas": [{"formula": "Na2Te", "space_group": "Fm-3m", "share_of_atoms": 0.45, "formation_energy_eV_per_atom": -1.104, "structure_is_from": "the Materials Project"}, {"formula": "RbNaTe", "space_group": "Pnma", "share_of_atoms": 0.3, "formation_energy_eV_per_atom": -1.207, "structure_is_by_analogy": true}, {"formula": "Rb2Te3", "space_group": "Pnma", "share_of_atoms": 0.25, "formation_energy_eV_per_atom": -0.872, "structure_is_from": "the Materials Project"}], "energy_above_that_mixture_meV_per_atom": 62}, "structure": {"cell": {"a": 5.235, "b": 5.593, "c": 12.319, "beta": 95.6}, "sites": [["Rb", "2e", 0.2052, 0.25, 0.2731], ["Na", "2e", 0.3562, 0.25, 0.8746], ["Na", "2e", 0.7501, 0.25, 0.4978], ["Te", "2e", 0.28, 0.25, 0.6295], ["Te", "2e", 0.8951, 0.25, 0.0015]], "relaxed_in": "r²SCAN+rVV10", "before_relaxation": {"source": "a calculated one from the Alexandria database", "space_group": "P2_1/m", "cell": {"a": 5.329, "b": 5.643, "c": 12.598, "beta": 96.24}, "sites": [["Rb", "2e", 0.1996, 0.25, 0.2723], ["Na", "2e", 0.3528, 0.25, 0.8746], ["Na", "2e", 0.7512, 0.25, 0.4995], ["Te", "2e", 0.2847, 0.25, 0.6301], ["Te", "2e", 0.8927, 0.25, 0.0013]]}}, "notes_on_the_results": {"notes": ["Through its 5 Te, Na1 shares edges with 4 Na, and corners with 8 Na (Na–Te–Na 106 to 124°). Through its 4 Te, Na2 shares edges with 4 Na, and corners with 8 Na (Na–Te–Na 117 to 124°). That count leaves out Rb.", "No moments survive from a start with parallel spins.", "It has no gap, as the valence and conduction bands overlap, by at least 0.45 eV.", "With spin–orbit coupling it has no gap, as the valence and conduction bands overlap by at least 0.44 eV. Without it there is none, as they overlap by at least 0.45 eV. The two overlaps come from different k-points, so a change in them needn't all be the coupling's."], "on_the_method": {"known_error": "On compounds with a large volume per atom in our tests, it missed measured formation enthalpies by 0.06 eV per atom and volumes by 1.7% on average. Its competing phases and elements may have used any of our builds. Put on one zero, their energies agreed within 0.13 meV per atom in nine of ten, but about one magnetic run in fifty ended in another state."}}, "run_times": {"relaxation_and_ground_state": ["The learned potential PET-MAD, first guess at the structure, which DFT may not use (10 atoms): 10 s on 4 vCPUs (Intel Xeon).", "r²SCAN+rVV10 single point, 2 runs (10 atoms): 11 s (32 k-points, spin-polarised) and 29 s (100 k-points, light settings) on 4 vCPUs (Intel Xeon).", "r²SCAN+rVV10 single point (10 atoms, 100 k-points, spin-polarised, light settings): 15 s on 16 vCPUs (Intel Xeon).", "r²SCAN+rVV10 relaxation, 2 runs (10 atoms): 24 s (252 k-points, 4 steps) and 26 s (120 k-points, 8 steps) on 16 vCPUs (Intel Xeon).", "r²SCAN+rVV10 single point with band energies, 2 runs (10 atoms, 120 k-points): 9 s (bands at 20 k-points) and 24 s (bands at 189 k-points) on 16 vCPUs (Intel Xeon).", "r²SCAN+rVV10 single point with density of states (10 atoms, 60 k-points, 480-point k-mesh for the density of states): 14 s on 16 vCPUs (Intel Xeon).", "r²SCAN+rVV10+SOC single point with density of states (10 atoms, 60 k-points, 480-point k-mesh for the density of states): 84 s on 16 vCPUs (Intel Xeon).", "r²SCAN+rVV10+SOC single point with band energies (10 atoms, 60 k-points, bands at 12 k-points): 28 s on 16 vCPUs (Intel Xeon).", "Together these used 63 vCPU-minutes."]}}